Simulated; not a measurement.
{"formula": "Mn2F7", "space_group": "P-1", "property": "Bader charges", "method": {"name": "r²SCAN+U+rVV10 (U = 1.7 eV on Mn), with Bader's analysis of the density", "program": "our DFT code", "known_error": "In our tests on over 100 crystals, our DFT code's and VASP's mean charges of an element differed by 0.01 e in the median, and by about 0.3 e at most, in perchlorates, where our DFT code's match a calculation with all the electrons."}, "notes": ["Sites are numbered by element in the order of the structure's list, and are given only where an element's atoms differ by 0.05 e or more.", "A Bader charge is not an oxidation state: in a salt it's usually smaller, and in an alloy it also counts how the atoms share the space.", "Our own script averages the atoms' charges, and gives any maximum of the density on a bond between two like atoms of a non-metal or metalloid to those atoms.", "The remaining notes are on the crystal's structure and ground state.", "In our tests on five chlorides and bromides, the gap in r²SCAN with a U was up to 1.5 eV too narrow. We have tested no fluoride, whose gap may be several eV too narrow.", "r²SCAN+U+rVV10 can choose the wrong magnetic order, or give one to a crystal that really has none."], "caution": "The crystal's structure or ground state is in some doubt; see the notes after the results.", "structure": {"cell": {"a": 5.223, "b": 5.883, "c": 8.281, "alpha": 72.75, "beta": 77.24, "gamma": 85.51}, "sites": [["Mn", "2i", 0.2146, 0.4551, 0.3239], ["Mn", "2i", 0.2796, 0.2954, 0.8119], ["F", "2i", 0.0521, 0.6041, 0.1165], ["F", "2i", 0.1003, 0.1767, 0.3581], ["F", "2i", 0.1685, 0.4051, 0.59], ["F", "2i", 0.1878, 0.0131, 0.8351], ["F", "2i", 0.3625, 0.2364, 0.0098], ["F", "2i", 0.3721, 0.7524, 0.2949], ["F", "2i", 0.4148, 0.609, 0.7472]], "relaxed_in": "r²SCAN+U+rVV10 (U = 1.7 eV on Mn)", "starting_structure": "a calculated one from the Materials Project"}, "values": {"mean_charges_e": {"Mn": 2.13, "F": -0.61}, "charges_of_unlike_sites_e": {"Mn1": 2.02, "Mn2": 2.24, "F1": -0.63, "F2": -0.55, "F3": -0.74, "F4": -0.52, "F5": -0.53, "F6": -0.64, "F7": -0.66}, "mean_basin_volumes_Å3": {"Mn": 7.2, "F": 14.3}}, "ground_state": {"method": "r²SCAN+U+rVV10", "program": "our DFT code", "energy_above_hull_meV_per_atom": 91, "magnetic_order": "antiferromagnetic"}, "notes_on_the_results": {"notes": ["The basins leave out 3% of the cell, where the density is under 0.001 electrons per bohr³.", "The remaining notes are on the crystal's structure and ground state.", "Another structure of this formula, one from the Materials Project in space group P2_1, lies 65 meV per atom below the crystal."]}, "run_times": {"this_property": ["Our DFT code, r²SCAN+U+rVV10 single point with Bader charges (36 atoms, 96 k-points, spin-polarised): 98 s on 16 vCPUs (AMD EPYC)."]}}